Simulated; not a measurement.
{"formula": "NpI2Cl5", "space_group": "P-1", "property": "electric field gradients and quadrupole couplings", "method": {"name": "r²SCAN+rVV10", "program": "dft", "known_error": "In our tests on 74 crystals, none a known magnet or with a U, 83 quadrupole couplings lay typically 10% from the measured ones, but small ones can be far off, and in four salts with nearly degenerate d orbitals Fe's Mössbauer splittings were mostly 1.6 to 3 times too large."}, "notes": ["The gradients are for atoms at rest. Vzz is the tensor's principal value of largest size. A coupling is the size of eQVzz/h, for the isotope's tabulated quadrupole moment Q (Stone, IAEA, INDC(NDS)-0833, 2021). A site's number counts its element's sites in the structure's order.", "Spin–orbit coupling is left out, which can move the gradients at and beside Np and I. In our tests it moved some heavy elements' by next to nothing, and Bi's in Bi₂Se₃ by over half.", "The gradients are those of the magnetic state, whose order, uneven filling of the orbitals or slight distortion can give a site a gradient or an asymmetry that the structure's symmetry forbids. Where it makes a site's atoms differ, the largest is given. An NQR line leaves out the hyperfine field of that order, which would split it.", "The remaining notes are on the crystal's structure and ground state.", "A partly filled 5f shell has several states in r²SCAN, and a calculation can end in one that is up to 0.1 eV per atom above the lowest, with another gap and another ranking of the magnetic orders. An order of the 5f electrons can distort a crystal far more here than it really does: in our tests it strained a cubic one by 3.5%.", "The ground state's moments on neptunium are the spins alone, without the orbital moments that spin–orbit coupling brings. The real moments on neptunium, and their order, may be quite different, or they may vanish.", "r²SCAN puts the filled 5f levels of neptunium too high and the empty ones too low, so the real gap may be much wider than r²SCAN's, as it was by 1.5 to 2 eV in our tests of three dioxides.", "r²SCAN+rVV10 can choose the wrong magnetic order, or give one to a crystal that really has none."], "caution": "Some of these results are doubtful; see the notes after them.", "values": {"sites": {"Np1": {"Vzz_1e21_V_per_m2": null}, "Np2": {"Vzz_1e21_V_per_m2": null}, "I1": {"Vzz_1e21_V_per_m2": -121, "asymmetry": 0.4, "isotope": "127I", "quadrupole_coupling_size_MHz": 2012, "highest_NQR_line_MHz": 586}, "I2": {"Vzz_1e21_V_per_m2": 124, "asymmetry": 0.51, "isotope": "127I", "quadrupole_coupling_size_MHz": 2060, "highest_NQR_line_MHz": 591}, "Cl1": {"Vzz_1e21_V_per_m2": 5.06, "asymmetry": 0.22, "Vzz_axis": "towards a neighbouring Np", "isotope": "35Cl", "quadrupole_coupling_size_MHz": 10.0, "highest_NQR_line_MHz": 5.04}, "Cl2": {"Vzz_1e21_V_per_m2": 6.27, "asymmetry": 0.55, "Vzz_axis": "at 45° to its shortest bond (to Np)", "isotope": "35Cl", "quadrupole_coupling_size_MHz": 12.4, "highest_NQR_line_MHz": 6.51}, "Cl3": {"Vzz_1e21_V_per_m2": -5.95, "asymmetry": 0.09, "Vzz_axis": "at 75° to its shortest bond (to Np)", "isotope": "35Cl", "quadrupole_coupling_size_MHz": 11.8, "highest_NQR_line_MHz": 5.88}, "Cl4": {"Vzz_1e21_V_per_m2": 6.77, "asymmetry": 0.4, "Vzz_axis": "at 24° to its shortest bond (to Np)", "isotope": "35Cl", "quadrupole_coupling_size_MHz": 13.4, "highest_NQR_line_MHz": 6.87}, "Cl5": {"Vzz_1e21_V_per_m2": 4.8, "asymmetry": 0.1, "Vzz_axis": "towards a neighbouring Np", "isotope": "35Cl", "quadrupole_coupling_size_MHz": 9.48, "highest_NQR_line_MHz": 4.75}}}, "structure": {"cell": {"a": 7.676, "b": 8.597, "c": 9.069, "alpha": 92.26, "beta": 108.33, "gamma": 106.9}, "sites": [["Np", "1a", 0, 0, 0], ["Np", "1f", 0.5, 0, 0.5], ["I", "2i", 0.0972, 0.4157, 0.6361], ["I", "2i", 0.3927, 0.6412, 0.8596], ["Cl", "2i", 0.0833, 0.2604, 0.1804], ["Cl", "2i", 0.1772, 0.8921, 0.5564], ["Cl", "2i", 0.2403, 0.1614, 0.8648], ["Cl", "2i", 0.3036, 0.9236, 0.1864], ["Cl", "2i", 0.4911, 0.2904, 0.5263]], "relaxed_in": "r²SCAN+rVV10", "starting_structure": "a calculated one from the Alexandria database"}, "ground_state": {"method": "r²SCAN+rVV10", "program": "dft", "energy_above_hull_meV_per_atom": 65, "magnetic_order": "ferrimagnetic"}, "notes_on_the_results": {"notes": ["In 10²¹ V/m², Vzz comes out as +23.0 (asymmetry 0.86) at Np1 and +30.5 (asymmetry 0.58) at Np2. That isn't given as a value, since the f shell may be partly filled, and this calculation can't be relied on for which of its orbitals are filled.", "By Löwdin's projections, Cl2's p orbital along the axis of Vzz holds 1.71 electrons, and the two across it 1.82 each on average; Cl3's p orbital along the axis of Vzz holds 1.85 electrons, and the two across it 1.75 each on average; Cl4's p orbital along the axis of Vzz holds 1.68 electrons, and the two across it 1.83 each on average. These counts move charge from anions to cations, so they compare only between sites with like neighbours, and to about 0.03 electron. In our tests an imbalance of under 0.2 electron followed the gradient poorly.", "Where the asymmetry is near 1, Vzz's sign and axis say little.", "The remaining notes are on the crystal's structure and ground state.", "The crystal's relaxation began in space group C2/m with 8 atoms in the primitive cell, and didn't keep that symmetry.", "Its opposed Np moments are equal, as in an antiferromagnet, and it counts as ferrimagnetic only because no symmetry relates their sites.", "Against the structure on which the magnetic orders were first compared, the lowest one's relaxation strains the crystal by up to 13.5% and shifts atoms by up to 1.48 Å."]}, "run_times": {"this_property": ["r²SCAN+rVV10 single point with electric field gradients (16 atoms, 210 k-points, spin-polarised): 5.4 min on 16 vCPUs (Intel Xeon).", "r²SCAN+rVV10 single point (16 atoms, 210 k-points, spin-polarised): 4.5 min on 16 vCPUs (Intel Xeon).", "Together these used 2.6 vCPU-hours."]}}